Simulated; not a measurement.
{"formula": "RuO2", "space_group": "P4_2/mnm", "property": "the electronic and static permittivities, Born charges and optical vibrations at Γ", "method": {"name": "the dielectric response, starting from the crystal as relaxed in r²SCAN0", "program": "our DFT code", "as_run": ["A magnet's response isn't set up here in r²SCAN0, and r²SCAN gave no gap of 0.3 eV or more, so the crystal was relaxed again in PBEsol+U, with a U of 3.5 eV on Ru. Its cell is then 1.4% larger."], "in_general": "Perturbation theory gives the electronic permittivity and, except in most magnets, the Born charges. Where it can't take the ground state's functional, another stands in. Harmonic vibrations give the ions' part. Against measurements, r²SCAN's electronic permittivity was typically 5% off (HSE06's 2%), at worst 31% high or 66% low, and the top frequency 3%. Across 120 crystals, r²SCAN's static permittivity was typically 4% off below 20, and 21% above. Our DFT code gives the electrons' response and force constants. A repeat uses VASP. Our own scripts take slopes where runs give only forces or Berry phases, impose symmetry and sum rules, find the modes, and apply Gonze and Lee's formulas."}, "structure": {"cell": {"a": 4.48, "c": 3.097}, "sites": [["Ru", "2a", 0, 0, 0], ["O", "4f", 0.3045, 0.3045, 0]], "relaxed_in": "r²SCAN0", "starting_structure": "a measured one from the Crystallography Open Database"}, "values": {"electronic_permittivity": null, "static_permittivity": null, "refractive_index": null, "birefringence": null, "lowest_optical_vibration_at_Γ_in_cm⁻¹": null, "highest_vibration_at_Γ_without_the_longitudinal_shift_in_cm⁻¹": null, "highest_vibration_at_Γ_with_the_longitudinal_shift_in_cm⁻¹": null}, "notes_on_the_results": {"notes": ["Permittivity: no result. A magnet's response isn't set up here in r²SCAN0, and r²SCAN gave no gap of 0.3 eV or more, so the crystal was relaxed again in PBEsol+U, with a U of 3.5 eV on Ru. Its cell is then 1.4% larger. In PBEsol+U the crystal has no gap, so it screens a steady field completely."]}, "run_times": {"this_calculation": ["Our DFT code, r²SCAN single point, 2 runs (6 atoms, spin-polarised): 42 s (144 k-points) and 58 s (1,408 k-points) on 4 vCPUs (Intel Xeon).", "Our DFT code, r²SCAN relaxation, 2 runs (6 atoms, 588 k-points, spin-polarised): 27 s (5 steps) and 40 s (6 steps) on 16 vCPUs.", "Our DFT code, PBEsol+U single point, 13 runs (6 atoms, spin-polarised): from 3 s (72 k-points, light settings) to 32 s (1,408 k-points) on 4 vCPUs, summing to 1.8 min.", "Our DFT code, PBEsol+U search for the lowest filling of the orbitals, 2 runs (6 atoms, 54 k-points, spin-polarised, light settings): 2 to 16 s each on 4 vCPUs (Intel Xeon).", "Our DFT code, PBEsol+U relaxation (6 atoms, 588 k-points, spin-polarised, 4 steps): 76 s on 4 vCPUs (Intel Xeon).", "Our DFT code, PBEsol+U single point with band energies, 3 runs (6 atoms, 1,408 k-points, spin-polarised): from 23 s (bands at 527 k-points) to 27 s (bands at 878 k-points) on 16 vCPUs (Intel Xeon), summing to 76 s.", "Our DFT code, PBEsol+U single point with band energies, 2 runs (6 atoms, 1,408 k-points, spin-polarised): 25 s (bands at 55 k-points) and 27 s (bands at 26 k-points) on 4 vCPUs (Intel Xeon).", "Together these used 62 vCPU-minutes."]}}